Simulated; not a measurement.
{"formula": "Ba2IrGa7", "space_group": "P-4m2", "property": "relaxed structure and formation energy", "method": {"name": "r²SCAN", "program": "dft", "known_error": "On alloys and other crystals with few anions or none in our tests, it missed measured formation enthalpies by 0.05 eV per atom and volumes by 1.5% on average. Its competing phases and elements may have used any of our builds. Put on one zero, their energies agreed within 0.13 meV per atom in nine of ten, but about one magnetic run in fifty ended in another state."}, "notes": ["A learned potential took the relaxation's first steps, and DFT finished it. No distortion of lower symmetry was looked for, except any that an order of spins or orbitals brings, so the crystal may be unstable against one.", "The values with spin–orbit coupling rest on a further run, with no atom moved. All the others leave it out.", "The hull is built from a list of measured and predicted phases of these elements, in the same method. Most of those were relaxed by a learned potential and then loosely by DFT, which in a few left the potential's cell as it was.", "In our tests the cohesive energies of 22 transition metals missed by 0.4 eV per atom on average, and a compound carries its elements' errors in proportion.", "The states at the Fermi level are averaged over about 0.1 eV.", "A label such as Ga1 counts that element's sites, in the structure's order.", "The formation energy is relative to bcc Ba, fcc Ir and α-Ga.", "Our list of phases has no other structure of this formula, so none was compared."], "values": {"formation_energy_eV_per_atom": -0.462, "energy_above_hull_meV_per_atom": 89, "cohesive_energy_eV_per_atom": 3.57, "band_gap_eV": 0.0, "states_at_fermi_level_per_eV_per_atom": 0.37, "unenhanced_sommerfeld_coefficient_mJ_per_K2_per_mol_of_atoms": 0.88, "density_g_per_cm3": 7.28, "volume_Å3_per_atom": 21.78, "magnetic_order": "none", "formation_energy_with_spin_orbit_eV_per_atom": -0.457, "band_gap_with_spin_orbit_eV": 0.0, "states_at_fermi_level_with_spin_orbit_per_eV_per_atom": 0.38, "dimensions_of_bonding": 3, "is_polar": false, "nearest_neighbours_Å": {"Ga–Ga": 2.56, "Ir–Ga": 2.56, "Ba–Ir": 3.44}, "neighbours": {"Ba": "2 Ir at 3.44 Å and 14 Ga at 3.44 to 3.54 Å", "Ir": "4 Ga at 2.56 Å and 4 Ba at 3.44 Å [4 more Ga at 3.20 Å]", "Ga1": "4 Ga at 2.56 Å, 4 Ir at 3.20 Å and 4 Ba at 3.44 Å", "Ga2 and Ga3": "8 Ga (4 at 2.66 and 4 at 3.20 Å) and 4 Ba at 3.54 Å [distorted cuboctahedron]", "Ga4": "5 Ga (4 at 2.66 and 1 at 2.71 Å) and 4 Ba at 3.46 Å", "Ga5": "2 Ir at 2.56 Å, 3 Ga (2 at 2.56 and 1 at 2.71 Å) and 4 Ba at 3.49 Å"}, "lowest_mixture_of_other_formulas": [{"formula": "BaGa4", "space_group": "I4/mmm", "share_of_atoms": 0.5, "formation_energy_eV_per_atom": -0.509, "structure_is_from": "the Materials Project"}, {"formula": "BaIrGa3", "space_group": "Imma", "share_of_atoms": 0.5, "formation_energy_eV_per_atom": -0.593, "structure_is_from": "OQMD"}], "energy_above_that_mixture_meV_per_atom": 89}, "structure": {"cell": {"a": 4.525, "c": 10.637}, "sites": [["Ba", "2g", 0, 0.5, 0.244], ["Ir", "1a", 0, 0, 0], ["Ga", "1b", 0.5, 0.5, 0], ["Ga", "1c", 0.5, 0.5, 0.5], ["Ga", "1d", 0, 0, 0.5], ["Ga", "2g", 0, 0.5, 0.632], ["Ga", "2g", 0, 0.5, 0.8865]], "relaxed_in": "r²SCAN", "before_relaxation": {"source": "a calculated one from the Alexandria database", "space_group": "P-4m2", "cell": {"a": 4.539, "c": 10.906}, "sites": [["Ba", "2g", 0, 0.5, 0.2442], ["Ir", "1a", 0, 0, 0], ["Ga", "1b", 0.5, 0.5, 0], ["Ga", "1c", 0.5, 0.5, 0.5], ["Ga", "1d", 0, 0, 0.5], ["Ga", "2g", 0, 0.5, 0.6329], ["Ga", "2g", 0, 0.5, 0.8843]]}}, "notes_on_the_results": {"notes": ["No lower state came from starting with parallel or opposed spins."]}, "run_times": {"relaxation_and_ground_state": ["The learned potential PET-MAD, first guess at the structure, which DFT may not use (10 atoms): 10 s on 4 vCPUs (Intel Xeon).", "r²SCAN single point, 7 runs: from 13 s (10 atoms, 144 k-points, light settings) to 40 s (20 atoms, 72 k-points, spin-polarised, light settings) on 4 vCPUs, summing to 3.0 min.", "r²SCAN single point (20 atoms, 72 k-points, spin-polarised, light settings): 20 s on 16 vCPUs (AMD EPYC).", "r²SCAN relaxation (10 atoms, 196 k-points, 7 steps): 14 s on 16 vCPUs (AMD EPYC).", "r²SCAN single point with band energies (10 atoms, 196 k-points, bands at 121 k-points): 16 s on 16 vCPUs (AMD EPYC).", "r²SCAN single point with density of states (10 atoms, 147 k-points, 1,176-point k-mesh for the density of states): 10 s on 16 vCPUs (AMD EPYC).", "r²SCAN+SOC single point with density of states (10 atoms, 147 k-points, 1,176-point k-mesh for the density of states): 43 s on 16 vCPUs (Intel Xeon).", "Together these used 40 vCPU-minutes."]}}